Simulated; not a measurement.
{"material": "amorphous SiO₂/largely crystalline HfO₂ with an oxide layer of 50% In and 50% Sn", "family": "dipole layers between amorphous silica and largely crystalline hafnia", "design": {"dopant": "Sn", "codopant": "In", "share": 50}, "added_cations_1e14_per_cm2": {"In": 3.63, "Sn": 3.63}, "method": "Learned potentials made this structure. NEP89 quenched the two films, and PET-MAD relaxed them, and then, with every mass set to 25 u, melted the middle of the stack at 5000 K, held it at 3200 K for 4.5 ps, cooled it to 1400 K in 9 ps and then to 100 K, and relaxed it. r²SCAN at 500 eV (PAW, Γ point, dipole correction) then relaxed it for up to 12 steps, towards 0.12 eV/Å. Atoms tagged 0 stayed where the potentials put them, and those tagged 2 moved as one body. The undoped stacks' and crystalline oxides' values were calculated beforehand in the DFT code, with the same PAW files. A threshold shift is the vacuum step of a blank, which is the same stack with a layer of HfO₂, less this stack's.", "check_against_measurements": "This method missed its check: for six elements, differences between mean shifts were 0.32 V off, where 0.25 was allowed and predicting no change gives 0.44. That supports a large change's direction, and not its size. The other quantities are unchecked. No measured shift was compared for In. No measured shift was compared for Sn.", "limits": "There is no silicon channel, gate metal or fixed charge, and the layer was put at the interface by hand. The potentials have no explicit long-range electrostatics. PET-MAD's energies favour large dipoles more than r²SCAN's do, so it probably exaggerates differences between layers. The slab's free faces can set its gap. The melt's height is fixed by an assumed volume for each oxide, which the added thickness mostly repeats.", "note": "This is one small glass. Its step scatters from glass to glass by 0.6 to 1.2 V, depending on the layer, so only the mean of many is a prediction. A state's shares are as the DFT code divides it among the atoms, and another division would give other shares.", "zero_of_the_shifts": "The blank only adds HfO₂ to HfO₂, which should shift nothing, yet its vacuum step lies 0.26 ± 0.05 V from that of the stack with no layer, for an unknown cause. So the zero of these shifts is unsure by about that much, and those from the blank were mostly more negative than the measured ones. This layer's mean shift is negative from the blank and positive from the stack with no layer, so the calculation doesn't show which way it moves a threshold.", "threshold_shift_of_all_cells_V": {"mean": -0.106, "standard_error": 0.069, "cells": 125, "mean_from_the_stack_with_no_layer": 0.149}, "r2SCAN": {"vacuum_step_hafnia_less_silica_eV": -2.218, "slab_gap_eV": 2.476, "highest_filled_state_shares": {"O": 0.97, "Si": 0.0, "Hf": 0.02, "Sn": 0.01, "In": 0.0}, "lowest_empty_state_shares": {"O": 0.55, "Si": 0.0, "Hf": 0.07, "Sn": 0.13, "In": 0.25}, "threshold_shift_V": 1.422, "largest_force_left_eV_per_angstrom": 0.115, "dopants": {"In": {"effective_coordination_number": 4.56, "oxygen_bond_angstrom": 2.118, "share_of_its_oxygens_on_Si": 0.14, "share_of_its_oxygens_on_Hf": 0.64}, "Sn": {"effective_coordination_number": 4.77, "oxygen_bond_angstrom": 2.03, "share_of_its_oxygens_on_Si": 0.25, "share_of_its_oxygens_on_Hf": 0.65}}, "Si_O_Si_bridges": 43, "oxygens_on_one_Si": 10, "O_O_bonds": 0}, "structure_from_the_learned_potentials": {"cell_angstrom": [10.5, 10.5, 29.0], "elements": "O Si O O Si O O O Si O O O Si Si O O Si O O Si Si Si O O O O O O O Si Si O O Si O Si Si O Si O O O O O O O Si O O Si O Si O Si O Si O O O Si O O O Si O O Si Si O O O O O O Hf O O Hf O Hf O Hf O O Hf O O O O O O Hf O O Hf Hf O O Hf O Hf O O O O O O Hf Hf Hf O Hf O Hf Hf O Hf O O O O Hf O O O Hf Hf O O Hf O O O Hf O O Hf O O O Hf O O O O O O O Sn Sn O O O O O O Sn In O In O Sn O O In In", "tags": "1110100111100111100000000110110111001101000010001111101001101001000010112221222212112121221121211111221121111122211211221122122112221211122212211111111111111111111111", "positions_angstrom": [[8.538, 8.96, 12.729], [9.724, 9.645, 11.913], [5.966, 6.15, 9.029], [5.727, 4.44, 7.237], [4.417, 7.328, 11.67], [9.86, 3.636, 5.837], [4.069, 10.345, 7.576], [9.486, 5.942, 12.067], [0.512, 1.874, 11.744], [6.853, 3.745, 9.526], [7.644, 7.657, 10.346], [3.89, 1.062, 5.234], [5.192, 7.603, 6.022], [5.674, 1.715, 12.083], [0.751, 5.11, 10.119], [3.18, 5.806, 9.051], [1.602, 6.181, 9.225], [2.062, 2.992, 5.586], [9.553, 6.292, 5.995], [6.739, 4.906, 8.395], [4.602, 10.347, 6.031], [10.162, 10.208, 6.463], [0.714, 2.523, 7.774], [4.682, 3.587, 5.149], [3.867, 2.398, 7.492], [7.355, 7.294, 14.334], [0.534, 8.686, 12.243], [0.279, 1.008, 5.666], [8.706, 1.977, 9.068], [8.476, 8.617, 9.336], [3.622, 2.554, 5.872], [1.531, 7.588, 10.042], [2.079, 1.659, 12.205], [5.769, 7.75, 14.234], [6.201, 0.14, 6.198], [4.479, 6.776, 8.865], [1.858, 8.474, 11.349], [0.605, 1.606, 10.16], [4.22, 1.172, 8.518], [3.326, 1.407, 9.798], [7.399, 4.626, 5.261], [4.439, 8.884, 5.324], [8.222, 4.952, 7.708], [5.248, 6.187, 5.227], [5.844, 1.387, 8.869], [1.017, 6.368, 7.703], [5.783, 4.693, 5.645], [9.318, 7.638, 8.331], [7.052, 5.119, 13.114], [0.253, 4.979, 11.687], [2.368, 9.906, 10.877], [3.099, 0.778, 11.266], [10.07, 0.688, 12.351], [8.778, 4.847, 6.162], [6.026, 1.98, 13.628], [7.301, 9.563, 6.701], [8.658, 9.953, 5.922], [7.419, 3.387, 15.603], [3.029, 7.875, 12.315], [10.303, 7.266, 7.087], [7.003, 1.586, 11.138], [10.142, 0.188, 8.017], [4.367, 7.405, 7.392], [7.137, 2.134, 9.588], [7.586, 9.566, 8.304], [0.325, 8.695, 6.433], [10.347, 1.604, 8.785], [0.586, 2.57, 6.158], [10.461, 3.378, 11.994], [6.732, 8.081, 6.298], [9.412, 9.558, 10.305], [4.457, 7.827, 10.124], [8.818, 9.496, 21.836], [5.319, 6.773, 22.036], [1.82, 8.247, 23.421], [3.726, 0.964, 15.838], [3.561, 1.851, 23.845], [0.066, 0.41, 22.315], [5.312, 4.243, 21.839], [0.066, 5.659, 22.322], [7.579, 8.393, 19.334], [5.321, 8.246, 23.426], [3.536, 5.444, 20.301], [4.851, 6.411, 14.484], [7.067, 0.409, 22.322], [0.743, 8.094, 15.373], [7.065, 1.848, 23.85], [5.717, 7.917, 12.542], [0.069, 9.542, 23.788], [1.817, 6.772, 22.033], [3.485, 8.364, 19.824], [8.761, 10.146, 19.465], [1.816, 1.523, 22.029], [8.843, 3.994, 17.885], [8.813, 2.995, 23.426], [1.932, 3.43, 19.79], [9.513, 6.666, 17.685], [1.933, 5.23, 15.768], [5.65, 1.992, 15.648], [3.977, 2.95, 19.894], [1.813, 2.994, 23.422], [7.072, 9.542, 23.798], [6.785, 5.998, 16.712], [1.273, 7.911, 18.897], [3.569, 7.103, 23.845], [8.643, 1.555, 18.767], [1.552, 4.996, 18.585], [1.995, 9.925, 19.537], [5.495, 8.822, 19.785], [5.258, 4.516, 19.58], [0.066, 1.848, 23.846], [3.567, 5.659, 22.32], [8.818, 6.773, 22.034], [3.006, 6.702, 18.785], [5.199, 4.417, 13.055], [8.816, 1.526, 22.033], [5.255, 1.442, 19.293], [5.487, 6.875, 19.1], [3.571, 9.545, 23.797], [0.07, 7.1, 23.85], [0.125, 10.472, 20.209], [8.583, 3.395, 19.796], [5.324, 9.493, 21.84], [5.317, 1.522, 22.036], [7.361, 5.281, 19.936], [8.82, 8.246, 23.423], [7.066, 5.658, 22.324], [1.897, 1.672, 18.765], [6.584, 2.887, 19.915], [3.566, 0.409, 22.319], [7.057, 4.291, 23.8], [1.823, 9.494, 21.836], [5.13, 9.994, 18.221], [5.313, 2.997, 23.425], [3.682, 0.335, 20.249], [9.688, 5.333, 15.187], [3.878, 5.469, 16.031], [8.808, 4.245, 21.842], [7.071, 7.099, 23.851], [1.814, 4.244, 21.839], [7.741, 5.291, 15.108], [0.059, 4.291, 23.796], [3.562, 4.294, 23.797], [4.485, 5.745, 11.805], [7.249, 0.903, 16.215], [5.286, 9.023, 15.022], [0.112, 2.505, 16.379], [5.346, 2.414, 17.608], [8.628, 2.167, 16.791], [7.88, 7.13, 12.246], [3.506, 7.356, 16.921], [6.807, 0.166, 20.189], [4.653, 3.86, 14.995], [0.007, 3.256, 20.186], [1.45, 5.47, 12.664], [4.887, 3.078, 11.673], [7.563, 6.636, 18.397], [1.872, 1.396, 16.71], [4.189, 4.954, 17.889], [3.969, 9.42, 16.524], [1.949, 9.859, 17.392], [0.223, 8.272, 17.225], [4.558, 0.516, 11.934], [9.494, 9.702, 17.701], [0.83, 6.395, 14.31], [0.155, 4.763, 17.019]]}, "structure_after_r2SCAN": {"cell_angstrom": [10.5, 10.5, 29.0], "elements": "O Si O O Si O O O Si O O O Si Si O O Si O O Si Si Si O O O O O O O Si Si O O Si O Si Si O Si O O O O O O O Si O O Si O Si O Si O Si O O O Si O O O Si O O Si Si O O O O O O Hf O O Hf O Hf O Hf O O Hf O O O O O O Hf O O Hf Hf O O Hf O Hf O O O O O O Hf Hf Hf O Hf O Hf Hf O Hf O O O O Hf O O O Hf Hf O O Hf O O O Hf O O Hf O O O Hf O O O O O O O Sn Sn O O O O O O Sn In O In O Sn O O In In", "tags": "1110100111100111100000000110110111001101000010001111101001101001000010112221222212112121221121211111221121111122211211221122122112221211122212211111111111111111111111", "positions_angstrom": [[8.589, 8.98, 12.709], [9.769, 9.671, 11.893], [5.965, 6.146, 9.042], [5.727, 4.44, 7.237], [4.482, 7.447, 11.599], [9.86, 3.636, 5.837], [4.069, 10.345, 7.576], [9.66, 5.991, 12.123], [0.553, 1.884, 11.734], [6.847, 3.736, 9.529], [7.685, 7.638, 10.324], [3.89, 1.062, 5.234], [5.192, 7.603, 6.022], [5.764, 1.595, 12.19], [0.771, 5.09, 10.085], [3.19, 5.805, 9.067], [1.613, 6.18, 9.212], [2.062, 2.992, 5.586], [9.553, 6.292, 5.995], [6.739, 4.906, 8.395], [4.602, 10.347, 6.031], [10.162, 10.208, 6.463], [0.714, 2.523, 7.774], [4.682, 3.587, 5.149], [3.867, 2.398, 7.492], [7.459, 7.299, 14.245], [0.585, 8.717, 12.229], [0.279, 1.008, 5.666], [8.709, 1.973, 9.08], [8.496, 8.631, 9.32], [3.622, 2.554, 5.872], [1.533, 7.58, 10.042], [2.116, 1.657, 12.192], [5.905, 7.827, 14.125], [6.201, 0.14, 6.198], [4.479, 6.776, 8.865], [1.892, 8.503, 11.307], [0.618, 1.612, 10.155], [4.22, 1.172, 8.518], [3.357, 1.466, 9.81], [7.399, 4.626, 5.261], [4.439, 8.884, 5.324], [8.222, 4.952, 7.708], [5.248, 6.187, 5.227], [5.848, 1.379, 8.866], [1.017, 6.368, 7.703], [5.783, 4.693, 5.645], [9.318, 7.638, 8.331], [7.19, 5.195, 12.952], [0.366, 4.97, 11.671], [2.382, 9.932, 10.811], [3.132, 0.783, 11.248], [10.109, 0.706, 12.348], [8.778, 4.847, 6.162], [6.194, 1.547, 13.729], [7.301, 9.563, 6.701], [8.658, 9.953, 5.922], [7.756, 3.388, 15.433], [3.084, 7.936, 12.277], [10.303, 7.266, 7.087], [7.021, 1.551, 11.142], [10.142, 0.188, 8.017], [4.367, 7.405, 7.392], [7.135, 2.12, 9.596], [7.586, 9.566, 8.304], [0.325, 8.695, 6.433], [10.347, 1.604, 8.785], [0.586, 2.57, 6.158], [10.522, 3.39, 12.006], [6.732, 8.081, 6.298], [9.441, 9.562, 10.293], [4.472, 7.914, 10.05], [9.202, 9.547, 21.721], [5.703, 6.824, 21.92], [2.204, 8.298, 23.306], [4.05, 1.116, 15.936], [3.945, 1.902, 23.73], [0.45, 0.462, 22.2], [5.696, 4.295, 21.724], [0.45, 5.711, 22.207], [7.941, 8.44, 19.231], [5.705, 8.298, 23.31], [3.923, 5.466, 20.176], [4.954, 6.502, 14.347], [7.451, 0.46, 22.207], [1.033, 8.131, 15.292], [7.449, 1.9, 23.735], [5.788, 8.017, 12.457], [0.453, 9.593, 23.673], [2.201, 6.824, 21.918], [3.854, 8.413, 19.726], [9.129, 10.191, 19.355], [2.2, 1.574, 21.914], [9.145, 4.038, 17.794], [9.197, 3.047, 23.311], [2.297, 3.508, 19.696], [9.85, 6.735, 17.653], [2.16, 5.272, 15.65], [5.939, 2.093, 15.639], [4.336, 2.975, 19.85], [2.197, 3.046, 23.307], [7.456, 9.594, 23.683], [7.122, 5.977, 16.622], [1.613, 7.979, 18.83], [3.953, 7.154, 23.73], [9.038, 1.606, 18.7], [1.848, 5.074, 18.506], [2.359, 9.971, 19.462], [5.854, 8.882, 19.671], [5.618, 4.473, 19.368], [0.45, 1.899, 23.731], [3.951, 5.711, 22.205], [9.202, 6.824, 21.919], [3.342, 6.752, 18.711], [5.306, 4.618, 12.951], [9.2, 1.577, 21.918], [5.639, 1.492, 19.227], [5.854, 6.958, 18.939], [3.955, 9.596, 23.681], [0.454, 7.152, 23.734], [0.493, 10.508, 20.102], [8.943, 3.437, 19.722], [5.708, 9.545, 21.725], [5.701, 1.573, 21.921], [7.718, 5.322, 19.81], [9.204, 8.298, 23.308], [7.45, 5.709, 22.208], [2.268, 1.717, 18.716], [6.986, 2.888, 19.917], [3.95, 0.46, 22.204], [7.441, 4.342, 23.684], [2.207, 9.545, 21.72], [5.482, 10.079, 18.116], [5.697, 3.048, 23.309], [4.074, 0.367, 20.145], [9.903, 5.426, 15.12], [4.085, 5.542, 15.933], [9.192, 4.297, 21.726], [7.455, 7.15, 23.735], [2.198, 4.295, 21.724], [7.974, 5.304, 14.976], [0.443, 4.342, 23.681], [3.946, 4.345, 23.682], [4.557, 5.853, 11.662], [7.496, 0.992, 16.322], [5.498, 9.088, 14.96], [0.401, 2.558, 16.3], [5.774, 2.729, 17.671], [8.935, 2.237, 16.728], [8.011, 7.138, 12.192], [3.77, 7.414, 16.834], [7.174, 0.2, 20.076], [5.027, 3.967, 14.925], [0.385, 3.295, 20.093], [1.617, 5.431, 12.591], [5.025, 3.023, 11.932], [7.892, 6.684, 18.287], [2.13, 1.463, 16.682], [4.432, 5.024, 17.771], [4.245, 9.504, 16.479], [2.245, 9.919, 17.305], [0.569, 8.329, 17.153], [4.575, 0.485, 11.921], [9.832, 9.759, 17.586], [1.02, 6.463, 14.183], [0.429, 4.848, 16.94]]}, "run_times": ["melt and quench of 2 cells with the learned potential PET-MAD, 64 runs (166 atoms): 2,500 to 6,075 s each on 4 vCPUs (AMD EPYC, Intel Xeon).", "r²SCAN relaxation, 127 runs (166 atoms): 131 to 1,155 s each on 16 vCPUs (AMD EPYC, Intel Xeon).", "HSE06 single point, 4 runs (166 atoms): 437 to 1,219 s each on 16 vCPUs (AMD EPYC, Intel Xeon)."]}